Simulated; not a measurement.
{"formula": "LiPt2CdGa2", "space_group": "P-3m1", "property": "relaxed structure and formation energy", "method": {"name": "r²SCAN", "program": "our DFT code", "known_error": "On alloys and other crystals with few anions or none in our tests, it missed measured formation enthalpies by 0.05 eV per atom and volumes by 1.5% on average. Its competing phases and elements may have used any of our builds. Put on one zero, their energies agreed within 0.13 meV per atom in nine of ten, but about one magnetic run in fifty ended in another state."}, "notes": ["A learned potential took the relaxation's first steps, and DFT finished it. No distortion of lower symmetry was looked for, except any that an order of spins or orbitals brings, so the crystal may be unstable against one.", "The values with spin–orbit coupling rest on a further run, with no atom moved. All the others leave it out. In our tests on six compounds, our DFT code and VASP differed by 0.01 eV per atom on average in the coupling's effect on the formation energy.", "The hull is built from a list of measured and predicted phases of these elements, in the same method. Most of those were relaxed by a learned potential and then loosely by DFT, which in a few left the potential's cell as it was.", "In our tests the cohesive energies of 22 transition metals missed by 0.4 eV per atom on average, and a compound carries its elements' errors in proportion.", "The states at the Fermi level are averaged over about 0.1 eV.", "The formation energy is relative to bcc Li, fcc Pt, hcp Cd and α-Ga.", "Our list of phases has no other structure of this formula, so none was compared."], "structure": {"cell": {"a": 4.352, "c": 5.745}, "sites": [["Li", "1a", 0, 0, 0], ["Pt", "2d", "1/3", "2/3", 0.2587], ["Cd", "1b", 0, 0, 0.5], ["Ga", "2d", "1/3", "2/3", 0.8084]], "relaxed_in": "r²SCAN", "before_relaxation": {"source": "a calculated one from the Alexandria database", "space_group": "P-3m1", "cell": {"a": 4.425, "c": 5.679}, "sites": [["Li", "1a", 0, 0, 0], ["Pt", "2d", "1/3", "2/3", 0.2604], ["Cd", "1b", 0, 0, 0.5], ["Ga", "2d", "1/3", "2/3", 0.803]]}}, "values": {"formation_energy_eV_per_atom": -0.626, "energy_above_hull_meV_per_atom": 10, "cohesive_energy_eV_per_atom": 3.91, "band_gap_eV": 0.0, "states_at_fermi_level_per_eV_per_atom": 0.27, "unenhanced_sommerfeld_coefficient_mJ_per_K2_per_mol_of_atoms": 0.65, "density_g_per_cm3": 11.44, "volume_Å3_per_atom": 15.7, "magnetic_order": "none", "formation_energy_with_spin_orbit_eV_per_atom": -0.599, "band_gap_with_spin_orbit_eV": 0.0, "states_at_fermi_level_with_spin_orbit_per_eV_per_atom": 0.28, "dimensions_of_bonding": 3, "is_polar": false, "nearest_neighbours_Å": {"Pt–Ga": 2.54, "Li–Ga": 2.74, "Pt–Cd": 2.87}, "neighbours": {"Li": "6 Ga at 2.74 Å, 2 Cd at 2.87 Å and 6 Pt at 2.92 Å", "Pt": "5 Ga (3 at 2.54, 1 at 2.59 and 1 at 3.16 Å), 3 Cd at 2.87 Å and 3 Li at 2.92 Å", "Cd": "6 Pt at 2.87 Å, 2 Li at 2.87 Å and 6 Ga at 3.07 Å", "Ga": "5 Pt (3 at 2.54, 1 at 2.59 and 1 at 3.16 Å), 3 Li at 2.74 Å and 3 Cd at 3.07 Å"}, "shortest_distances_of_other_pairs_Å": {"Ga–Ga": 3.34, "Pt–Pt": 3.74}, "lowest_mixture_of_other_formulas": [{"formula": "Pt2Cd3Ga", "space_group": "Fd-3m", "share_of_atoms": 0.333, "formation_energy_eV_per_atom": -0.459, "structure_is_by_analogy": true}, {"formula": "LiPtGa", "space_group": "P-3m1", "share_of_atoms": 0.333, "formation_energy_eV_per_atom": -0.756, "structure_is_by_analogy": true}, {"formula": "LiPt2Ga4", "space_group": "R-3m", "share_of_atoms": 0.259, "formation_energy_eV_per_atom": -0.662, "structure_is_by_analogy": true}, {"formula": "LiPt2Ga", "space_group": "I4/mmm", "share_of_atoms": 0.074, "formation_energy_eV_per_atom": -0.793, "structure_is_from": "OQMD"}], "energy_above_that_mixture_meV_per_atom": 10}, "notes_on_the_results": {"notes": ["No lower state came from starting with parallel spins."]}, "run_times": {"relaxation_and_ground_state": ["The learned potential PET-MAD, first guess at the structure, which DFT may not use (6 atoms): 14 s on 4 vCPUs (Intel Xeon).", "Our DFT code, r²SCAN single point, 5 runs (6 atoms): from 3 s (108 k-points, spin-polarised) to 5 s (384 k-points, spin-polarised, light settings) on 4 vCPUs (AMD EPYC), summing to 21 s.", "Our DFT code, r²SCAN relaxation (6 atoms, 525 k-points, 6 steps): 8 s on 4 vCPUs (AMD EPYC).", "Our DFT code, r²SCAN single point with band energies (6 atoms, 486 k-points, bands at 231 k-points): 6 s on 4 vCPUs (AMD EPYC).", "Our DFT code, r²SCAN single point with density of states (6 atoms, 240 k-points, 1,920-point k-mesh for the density of states): 5 s on 4 vCPUs (AMD EPYC).", "Our DFT code, r²SCAN+SOC single point with density of states (6 atoms, 240 k-points, 1,920-point k-mesh for the density of states): 17 s on 16 vCPUs (Intel Xeon).", "Together these used 8.1 vCPU-minutes."]}}